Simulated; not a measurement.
{"material": "amorphous Ti₀.₉Sc₀.₁O₁.₉₅ on GaN", "family": "amorphous insulators on GaN and silicon carbide", "design": {"channel": "GaN", "host": "Ti", "guest": "Sc", "share": 0.1, "nitrogen": 0}, "what": "one periodic stack of amorphous Ti₀.₉Sc₀.₁O₁.₉₅ and GaN(0001), with two interfaces", "formula": "Ga120Sc4Ti34H18N120O83", "method": "Quenched from the melt with the learned potential PET-MAD, and partly relaxed in r²SCAN with the channel's inner planes held. The barriers use this stack's line-up, HSE06 edges for the channel, and dielectric-dependent PBE0 edges for the vibrating glass. The channel is two mirrored halves, whose backs are capped with hydrogen and face each other across a gap.", "check_against_measurements": {"summary": "Barriers for holes were compared with 18 photoemission values from three groups, mostly of simple oxides on GaN. A change of insulator within one group's values was 0.63 eV off, against 1.03 eV for predicting no change, but among the metal oxides alone it was hardly better than predicting no change. Barriers for electrons failed the same check (1.6 eV off, no better than no change), and oxynitrides, the interface's own dipole and the other properties are unchecked.", "properties": {"barrier for holes": {"bar": "missed, with an error in a change of 0.63 eV, where 0.5 was allowed and predicting no change gives 1.03", "least_change_taken_as_resolved": "0.65 eV"}}, "failed": {"barrier for electrons": "an error in a change of 1.63 eV, against a bar of 0.50 and 1.60 for predicting no change"}}, "known_limit": "Against 12 measured cases on GaN and SiC, ten of this method's conduction edges were within about 0.8 eV, as often high as low. MgO's was about 3 eV too low, and that of an oxide of Al and Ti 1.5 eV too high. So a change in the barrier for electrons between insulators was no better than predicting none.", "caveats": ["By our own rule, a cell is partly crystallised if its cations' strongest Bragg peak is over half a perfect crystal's. Glassy ones have 0.15 to 0.4 of it, and some lie between.", "The hybrid's gaps of these glasses can miss those of real films by about 2 eV either way. Silica's is 9.9 eV against a measured 8.9 (Afanas'ev and Stesmans, 2000), and MgO's barriers on GaN are 2.3 eV for holes and 0.1 for electrons, against a measured 1.2 and 2.8 (Supardan and colleagues, 2019)."], "against_photoemission": "This very pair wasn't compared. In the check's TiO₂ on GaN, the insulator's conduction edge over the channel's valence edge is 0.53 eV above one group's measured value, and the barrier for holes is 0.34 eV above one group's measured value. This design may miss by another amount.", "quench_ps": 13.8, "partly_crystallised": false, "strongest_bragg_peak_of_the_cations": 0.167, "barriers_ev": {"electrons": 0.708, "holes": 0.906}, "r2scan_gap_at_one_k_point_ev": 2.204, "largest_force_left_ev_angstrom": 0.06, "structure_from_learned_potential": {"lattice_angstrom": [[9.567, 5.524, 0.0], [-9.567, 5.524, 0.0], [0.0, 0.0, 46.396]], "sites_fractional": [["Ga", 0.0006, 0.5004, 0.6079], ["Ga", 0.1571, 0.8272, 0.6005], ["Ga", 0.002, 0.0016, 0.6052], ["Ga", 0.1679, 0.3304, 0.6038], ["Ga", 0.3286, 0.6661, 0.6043], ["Ga", 0.3312, 0.1619, 0.6025], ["Ga", 0.4985, 0.5004, 0.603], ["Ga", 0.6632, 0.8321, 0.6078], ["Ga", 0.4943, 0.9968, 0.6018], ["Ga", 0.6625, 0.3356, 0.6065], ["Ga", 0.8314, 0.6686, 0.6055], ["Ga", 0.8306, 0.1681, 0.6058], ["N", 0.1606, 0.6615, 0.59], ["N", 0.3281, 0.9936, 0.5889], ["N", 0.1653, 0.1633, 0.5892], ["N", 0.3317, 0.5011, 0.5907], ["N", 0.4989, 0.8305, 0.591], ["N", 0.4973, 0.3316, 0.5904], ["N", 0.6669, 0.6711, 0.5911], ["N", 0.8311, 0.0, 0.5931], ["N", 0.6633, 0.1682, 0.5914], ["N", 0.8334, 0.501, 0.5926], ["N", 0.994, 0.8335, 0.5896], ["N", 0.9988, 0.3327, 0.5924], ["Ga", 0.1654, 0.6648, 0.5484], ["Ga", 0.3328, 0.9994, 0.5475], ["Ga", 0.1661, 0.1658, 0.5481], ["Ga", 0.3332, 0.5001, 0.5487], ["Ga", 0.5004, 0.8322, 0.5489], ["Ga", 0.5003, 0.3331, 0.5486], ["Ga", 0.6676, 0.6684, 0.5492], ["Ga", 0.8328, 0.9997, 0.5499], ["Ga", 0.6668, 0.1678, 0.5491], ["Ga", 0.834, 0.5005, 0.5499], ["Ga", 0.9984, 0.8335, 0.5482], ["Ga", 0.9997, 0.3337, 0.5496], ["N", 0.0, 0.5, 0.535], ["N", 0.1667, 0.8333, 0.535], ["N", 0.0, 0.0, 0.535], ["N", 0.1667, 0.3333, 0.535], ["N", 0.3333, 0.6667, 0.535], ["N", 0.3333, 0.1667, 0.535], ["N", 0.5, 0.5, 0.535], ["N", 0.6667, 0.8333, 0.535], ["N", 0.5, 0.0, 0.535], ["N", 0.6667, 0.3333, 0.535], ["N", 0.8333, 0.6667, 0.535], ["N", 0.8333, 0.1667, 0.535], ["Ga", 0.0, 0.5, 0.4928], ["Ga", 0.1667, 0.8333, 0.4928], ["Ga", 0.0, 0.0, 0.4928], ["Ga", 0.1667, 0.3333, 0.4928], ["Ga", 0.3333, 0.6667, 0.4928], ["Ga", 0.3333, 0.1667, 0.4928], ["Ga", 0.5, 0.5, 0.4928], ["Ga", 0.6667, 0.8333, 0.4928], ["Ga", 0.5, 0.0, 0.4928], ["Ga", 0.6667, 0.3333, 0.4928], ["Ga", 0.8333, 0.6667, 0.4928], ["Ga", 0.8333, 0.1667, 0.4928], ["N", 0.1667, 0.6667, 0.479], ["N", 0.3333, 1.0, 0.479], ["N", 0.1667, 0.1667, 0.479], ["N", 0.3333, 0.5, 0.479], ["N", 0.5, 0.8333, 0.479], ["N", 0.5, 0.3333, 0.479], ["N", 0.6667, 0.6667, 0.479], ["N", 0.8333, 1.0, 0.479], ["N", 0.6667, 0.1667, 0.479], ["N", 0.8333, 0.5, 0.479], ["N", 0.0, 0.8333, 0.479], ["N", 1.0, 0.3333, 0.479], ["Ga", 0.1667, 0.6667, 0.4368], ["Ga", 0.3333, 1.0, 0.4368], ["Ga", 0.1667, 0.1667, 0.4368], ["Ga", 0.3333, 0.5, 0.4368], ["Ga", 0.5, 0.8333, 0.4368], ["Ga", 0.5, 0.3333, 0.4368], ["Ga", 0.6667, 0.6667, 0.4368], ["Ga", 0.8333, 1.0, 0.4368], ["Ga", 0.6667, 0.1667, 0.4368], ["Ga", 0.8333, 0.5, 0.4368], ["Ga", 0.0, 0.8333, 0.4368], ["Ga", 1.0, 0.3333, 0.4368], ["N", 0.0, 0.5, 0.423], ["N", 0.1667, 0.8333, 0.423], ["N", 0.0, 0.0, 0.423], ["N", 0.1667, 0.3333, 0.423], ["N", 0.3333, 0.6667, 0.423], ["N", 0.3333, 0.1667, 0.423], ["N", 0.5, 0.5, 0.423], ["N", 0.6667, 0.8333, 0.423], ["N", 0.5, 0.0, 0.423], ["N", 0.6667, 0.3333, 0.423], ["N", 0.8333, 0.6667, 0.423], ["N", 0.8333, 0.1667, 0.423], ["Ga", 0.0, 0.5, 0.3808], ["Ga", 0.1667, 0.8333, 0.3808], ["Ga", 0.0, 0.0, 0.3808], ["Ga", 0.1667, 0.3333, 0.3808], ["Ga", 0.3333, 0.6667, 0.3808], ["Ga", 0.3333, 0.1667, 0.3808], ["Ga", 0.5, 0.5, 0.3808], ["Ga", 0.6667, 0.8333, 0.3808], ["Ga", 0.5, 0.0, 0.3808], ["Ga", 0.6667, 0.3333, 0.3808], ["Ga", 0.8333, 0.6667, 0.3808], ["Ga", 0.8333, 0.1667, 0.3808], ["N", 0.1667, 0.6667, 0.367], ["N", 0.3333, 1.0, 0.367], ["N", 0.1667, 0.1667, 0.367], ["N", 0.3333, 0.5, 0.367], ["N", 0.5, 0.8333, 0.367], ["N", 0.5, 0.3333, 0.367], ["N", 0.6667, 0.6667, 0.367], ["N", 0.8333, 1.0, 0.367], ["N", 0.6667, 0.1667, 0.367], ["N", 0.8333, 0.5, 0.367], ["N", 0.0, 0.8333, 0.367], ["N", 1.0, 0.3333, 0.367], ["H", 0.3333, 1.0, 0.345], ["H", 0.1667, 0.1667, 0.345], ["H", 0.3333, 0.5, 0.345], ["H", 0.5, 0.8333, 0.345], ["H", 0.6667, 0.6667, 0.345], ["H", 0.6667, 0.1667, 0.345], ["H", 0.8333, 0.5, 0.345], ["H", 0.0, 0.8333, 0.345], ["H", 1.0, 0.3333, 0.345], ["Ga", 0.9964, 0.4996, 0.0006], ["Ga", 0.1616, 0.83, 0.0005], ["Ga", 0.9982, 0.999, 0.0009], ["Ga", 0.1609, 0.3289, 0.0013], ["Ga", 0.3281, 0.6635, 0.0006], ["Ga", 0.3296, 0.1697, 0.999], ["Ga", 0.4991, 0.5007, 0.0002], ["Ga", 0.6647, 0.8301, 0.0021], ["Ga", 0.4985, 0.9994, 0.0001], ["Ga", 0.6666, 0.3365, 0.0003], ["Ga", 0.8325, 0.6672, 0.0007], ["Ga", 0.8333, 0.1688, 0.0026], ["N", 0.1628, 0.6651, 0.0149], ["N", 0.3309, 0.0009, 0.0119], ["N", 0.1639, 0.1643, 0.015], ["N", 0.3295, 0.4967, 0.0134], ["N", 0.4962, 0.8305, 0.014], ["N", 0.4973, 0.3328, 0.0133], ["N", 0.6664, 0.6659, 0.015], ["N", 0.8321, 0.9997, 0.0145], ["N", 0.6639, 0.1682, 0.0142], ["N", 0.833, 0.5023, 0.0145], ["N", 0.9977, 0.8334, 0.0145], ["N", 0.9978, 0.3355, 0.015], ["Ga", 0.166, 0.6663, 0.0563], ["Ga", 0.3329, 0.0004, 0.0552], ["Ga", 0.1666, 0.1662, 0.0563], ["Ga", 0.3331, 0.4996, 0.0558], ["Ga", 0.4993, 0.8328, 0.0561], ["Ga", 0.4996, 0.3332, 0.0556], ["Ga", 0.667, 0.6664, 0.0565], ["Ga", 0.8338, 0.9999, 0.0564], ["Ga", 0.6661, 0.1672, 0.0561], ["Ga", 0.8337, 0.5006, 0.0562], ["Ga", 0.9997, 0.8332, 0.0562], ["Ga", 0.0002, 0.3342, 0.0566], ["N", 0.0, 0.5, 0.0698], ["N", 0.1667, 0.8333, 0.0698], ["N", 0.0, 0.0, 0.0698], ["N", 0.1667, 0.3333, 0.0698], ["N", 0.3333, 0.6667, 0.0698], ["N", 0.3333, 0.1667, 0.0698], ["N", 0.5, 0.5, 0.0698], ["N", 0.6667, 0.8333, 0.0698], ["N", 0.5, 0.0, 0.0698], ["N", 0.6667, 0.3333, 0.0698], ["N", 0.8333, 0.6667, 0.0698], ["N", 0.8333, 0.1667, 0.0698], ["Ga", 0.0, 0.5, 0.112], ["Ga", 0.1667, 0.8333, 0.112], ["Ga", 0.0, 0.0, 0.112], ["Ga", 0.1667, 0.3333, 0.112], ["Ga", 0.3333, 0.6667, 0.112], ["Ga", 0.3333, 0.1667, 0.112], ["Ga", 0.5, 0.5, 0.112], ["Ga", 0.6667, 0.8333, 0.112], ["Ga", 0.5, 0.0, 0.112], ["Ga", 0.6667, 0.3333, 0.112], ["Ga", 0.8333, 0.6667, 0.112], ["Ga", 0.8333, 0.1667, 0.112], ["N", 0.1667, 0.6667, 0.1258], ["N", 0.3333, 1.0, 0.1258], ["N", 0.1667, 0.1667, 0.1258], ["N", 0.3333, 0.5, 0.1258], ["N", 0.5, 0.8333, 0.1258], ["N", 0.5, 0.3333, 0.1258], ["N", 0.6667, 0.6667, 0.1258], ["N", 0.8333, 1.0, 0.1258], ["N", 0.6667, 0.1667, 0.1258], ["N", 0.8333, 0.5, 0.1258], ["N", 0.0, 0.8333, 0.1258], ["N", 1.0, 0.3333, 0.1258], ["Ga", 0.1667, 0.6667, 0.1679], ["Ga", 0.3333, 1.0, 0.1679], ["Ga", 0.1667, 0.1667, 0.1679], ["Ga", 0.3333, 0.5, 0.1679], ["Ga", 0.5, 0.8333, 0.1679], ["Ga", 0.5, 0.3333, 0.1679], ["Ga", 0.6667, 0.6667, 0.1679], ["Ga", 0.8333, 1.0, 0.1679], ["Ga", 0.6667, 0.1667, 0.1679], ["Ga", 0.8333, 0.5, 0.1679], ["Ga", 0.0, 0.8333, 0.1679], ["Ga", 1.0, 0.3333, 0.1679], ["N", 0.0, 0.5, 0.1817], ["N", 0.1667, 0.8333, 0.1817], ["N", 0.0, 0.0, 0.1817], ["N", 0.1667, 0.3333, 0.1817], ["N", 0.3333, 0.6667, 0.1817], ["N", 0.3333, 0.1667, 0.1817], ["N", 0.5, 0.5, 0.1817], ["N", 0.6667, 0.8333, 0.1817], ["N", 0.5, 0.0, 0.1817], ["N", 0.6667, 0.3333, 0.1817], ["N", 0.8333, 0.6667, 0.1817], ["N", 0.8333, 0.1667, 0.1817], ["Ga", 0.0, 0.5, 0.2239], ["Ga", 0.1667, 0.8333, 0.2239], ["Ga", 0.0, 0.0, 0.2239], ["Ga", 0.1667, 0.3333, 0.2239], ["Ga", 0.3333, 0.6667, 0.2239], ["Ga", 0.3333, 0.1667, 0.2239], ["Ga", 0.5, 0.5, 0.2239], ["Ga", 0.6667, 0.8333, 0.2239], ["Ga", 0.5, 0.0, 0.2239], ["Ga", 0.6667, 0.3333, 0.2239], ["Ga", 0.8333, 0.6667, 0.2239], ["Ga", 0.8333, 0.1667, 0.2239], ["N", 0.1667, 0.6667, 0.2377], ["N", 0.3333, 1.0, 0.2377], ["N", 0.1667, 0.1667, 0.2377], ["N", 0.3333, 0.5, 0.2377], ["N", 0.5, 0.8333, 0.2377], ["N", 0.5, 0.3333, 0.2377], ["N", 0.6667, 0.6667, 0.2377], ["N", 0.8333, 1.0, 0.2377], ["N", 0.6667, 0.1667, 0.2377], ["N", 0.8333, 0.5, 0.2377], ["N", 0.0, 0.8333, 0.2377], ["N", 1.0, 0.3333, 0.2377], ["H", 0.3333, 1.0, 0.2597], ["H", 0.1667, 0.1667, 0.2597], ["H", 0.3333, 0.5, 0.2597], ["H", 0.5, 0.8333, 0.2597], ["H", 0.6667, 0.6667, 0.2597], ["H", 0.6667, 0.1667, 0.2597], ["H", 0.8333, 0.5, 0.2597], ["H", 0.0, 0.8333, 0.2597], ["H", 1.0, 0.3333, 0.2597], ["O", 0.8524, 0.7113, 0.6446], ["Ti", 0.2612, 0.379, 0.7079], ["O", 0.4495, 0.0702, 0.8914], ["O", 0.1076, 0.5027, 0.9098], ["O", 0.8927, 0.996, 0.8599], ["O", 0.9065, 0.4916, 0.7529], ["O", 0.9113, 0.541, 0.8581], ["O", 0.4056, 0.4181, 0.7328], ["O", 0.5459, 0.6264, 0.7743], ["O", 0.4711, 0.9773, 0.6423], ["O", 0.3666, 0.0887, 0.7861], ["O", 0.9783, 0.6546, 0.9161], ["O", 0.6912, 0.0178, 0.755], ["Ti", 0.1541, 0.6587, 0.9413], ["O", 0.8489, 0.8325, 0.9152], ["Ti", 0.1839, 0.4171, 0.8838], ["O", 0.7456, 0.4598, 0.6954], ["O", 0.9278, 0.2737, 0.7725], ["Ti", 0.9692, 0.3738, 0.7347], ["O", 0.4174, 0.7943, 0.7666], ["O", 0.3069, 0.1995, 0.96], ["Ti", 0.6783, 0.0012, 0.9474], ["O", 0.143, 0.8216, 0.8678], ["O", 0.679, 0.8432, 0.9616], ["Ti", 0.1806, 0.6163, 0.6727], ["Ti", 0.2573, 0.9493, 0.7219], ["Ti", 0.5801, 0.5676, 0.7387], ["O", 0.1167, 0.2631, 0.9112], ["O", 0.1954, 0.996, 0.6849], ["O", 0.6947, 0.2572, 0.8597], ["O", 0.6078, 0.752, 0.7285], ["Ti", 0.6595, 0.6679, 0.9393], ["Ti", 0.5611, 0.5468, 0.8814], ["O", 0.368, 0.4635, 0.8797], ["Sc", 0.7328, 0.8758, 0.8843], ["O", 0.0346, 0.01, 0.6449], ["O", 0.5374, 0.5198, 0.6412], ["Ti", 0.6091, 0.9313, 0.824], ["O", 0.2596, 0.7885, 0.9122], ["Ti", 0.9744, 0.8433, 0.6679], ["O", 0.5254, 0.5499, 0.9623], ["Ti", 0.8876, 0.5848, 0.7178], ["O", 0.2706, 0.8135, 0.6887], ["Ti", 0.9498, 0.1449, 0.8375], ["O", 0.0483, 0.1679, 0.806], ["O", 0.1407, 0.3772, 0.741], ["Ti", 0.3409, 0.9099, 0.7802], ["Ti", 0.3725, 0.2276, 0.7642], ["O", 0.8034, 0.3281, 0.9154], ["Ti", 0.7391, 0.452, 0.7747], ["O", 0.605, 0.9603, 0.8634], ["Ti", 0.6285, 0.1179, 0.8839], ["O", 0.8325, 0.6856, 0.9603], ["O", 0.5423, 0.0095, 0.8011], ["Ti", 0.5852, 0.8183, 0.7633], ["O", 0.1521, 0.9876, 0.9168], ["O", 0.0066, 0.495, 0.6483], ["O", 0.7466, 0.5589, 0.8076], ["O", 0.6896, 0.3809, 0.9621], ["Sc", 0.979, 0.322, 0.935], ["O", 0.6192, 0.157, 0.6858], ["O", 0.764, 0.6031, 0.7454], ["O", 0.0074, 0.5096, 0.7038], ["Ti", 0.2908, 0.9413, 0.6592], ["Ti", 0.7937, 0.4681, 0.9319], ["O", 0.1981, 0.5946, 0.8599], ["Ti", 0.9825, 0.826, 0.9346], ["O", 0.8457, 0.2427, 0.7117], ["O", 0.2835, 0.6529, 0.9622], ["O", 0.5767, 0.6985, 0.9086], ["O", 0.1946, 0.2999, 0.641], ["O", 0.3276, 0.1224, 0.6413], ["Ti", 0.7439, 0.427, 0.8396], ["O", 0.6107, 0.597, 0.6943], ["O", 0.6688, 0.5255, 0.9138], ["Ti", 0.5722, 0.4395, 0.6698], ["O", 0.8474, 0.8744, 0.6893], ["Ti", 0.0697, 0.6397, 0.8787], ["O", 0.1105, 0.2812, 0.9634], ["O", 0.3881, 0.3249, 0.6813], ["O", 0.056, 0.308, 0.8583], ["O", 0.1225, 0.7901, 0.9617], ["Ti", 0.2074, 0.1776, 0.6637], ["Sc", 0.6297, 0.6592, 0.8139], ["O", 0.6003, 0.4419, 0.8559], ["O", 0.7464, 0.3337, 0.8046], ["O", 0.6469, 0.8541, 0.6482], ["O", 0.2706, 0.1128, 0.7348], ["Ti", 0.1324, 0.3253, 0.7825], ["O", 0.6945, 0.856, 0.8001], ["Ti", 0.2767, 0.6491, 0.8228], ["O", 0.7839, 0.1136, 0.8207], ["Ti", 0.6336, 0.1006, 0.7238], ["O", 0.0164, 0.9938, 0.9605], ["O", 0.9855, 0.487, 0.9597], ["O", 0.5593, 0.3835, 0.7656], ["Ti", 0.6365, 0.0275, 0.6626], ["O", 0.6679, 0.36, 0.646], ["O", 0.1914, 0.4866, 0.8023], ["O", 0.5279, 0.9995, 0.9609], ["Ti", 0.7416, 0.172, 0.783], ["O", 0.2936, 0.6652, 0.6429], ["O", 0.2829, 0.3025, 0.7824], ["Ti", 0.1532, 0.1598, 0.9411], ["O", 0.1935, 0.8469, 0.7542], ["O", 0.6587, 0.702, 0.8577], ["Sc", 0.8231, 0.3503, 0.6732], ["O", 0.2546, 0.7929, 0.8109], ["O", 0.1363, 0.8182, 0.6409], ["Ti", 0.2625, 0.936, 0.8958], ["O", 0.7976, 0.1697, 0.6458], ["O", 0.1295, 0.2103, 0.6958], ["O", 0.8272, 0.1594, 0.9625], ["O", 0.9935, 0.7519, 0.7011], ["O", 0.2549, 0.5242, 0.6911], ["O", 0.4633, 0.7234, 0.8265], ["O", 0.6373, 0.9483, 0.6976], ["Ti", 0.6675, 0.7923, 0.6873], ["O", 0.6751, 0.2363, 0.7534], ["O", 0.4428, 0.01, 0.731], ["O", 0.7185, 0.039, 0.9099]]}, "structure_after_r2scan": {"lattice_angstrom": [[9.567, 5.524, 0.0], [-9.567, 5.524, 0.0], [0.0, 0.0, 46.396]], "sites_fractional": [["Ga", 0.0036, 0.5005, 0.6077], ["Ga", 0.1607, 0.8275, 0.6003], ["Ga", 0.0062, 0.0019, 0.6052], ["Ga", 0.1716, 0.33, 0.6042], ["Ga", 0.3316, 0.6659, 0.6039], ["Ga", 0.3346, 0.1623, 0.6024], ["Ga", 0.5019, 0.5004, 0.6031], ["Ga", 0.6669, 0.832, 0.6075], ["Ga", 0.4986, 0.9973, 0.6015], ["Ga", 0.6663, 0.3357, 0.6064], ["Ga", 0.8346, 0.6691, 0.6053], ["Ga", 0.8338, 0.1677, 0.6054], ["N", 0.1636, 0.6617, 0.5898], ["N", 0.3317, 0.9938, 0.5888], ["N", 0.1688, 0.1636, 0.5892], ["N", 0.3348, 0.5008, 0.5908], ["N", 0.5022, 0.8306, 0.5909], ["N", 0.5007, 0.3318, 0.5904], ["N", 0.6698, 0.671, 0.591], ["N", 0.8349, 0.0, 0.5929], ["N", 0.6668, 0.1684, 0.5912], ["N", 0.8365, 0.5014, 0.5924], ["N", 0.9977, 0.834, 0.5895], ["N", 0.0025, 0.3328, 0.5925], ["Ga", 0.1656, 0.6648, 0.5483], ["Ga", 0.3332, 0.9995, 0.5475], ["Ga", 0.1664, 0.1659, 0.5482], ["Ga", 0.3335, 0.5, 0.5488], ["Ga", 0.5008, 0.8323, 0.5488], ["Ga", 0.5007, 0.3332, 0.5487], ["Ga", 0.6679, 0.6684, 0.5491], ["Ga", 0.8334, 0.9996, 0.5499], ["Ga", 0.6672, 0.168, 0.549], ["Ga", 0.8343, 0.5006, 0.5499], ["Ga", 0.9987, 0.8336, 0.5482], ["Ga", 0.0004, 0.3338, 0.5497], ["N", 0.0, 0.5, 0.535], ["N", 0.1667, 0.8333, 0.535], ["N", 0.0, 0.0, 0.535], ["N", 0.1667, 0.3333, 0.535], ["N", 0.3333, 0.6667, 0.535], ["N", 0.3333, 0.1667, 0.535], ["N", 0.5, 0.5, 0.535], ["N", 0.6667, 0.8333, 0.535], ["N", 0.5, 0.0, 0.535], ["N", 0.6667, 0.3333, 0.535], ["N", 0.8333, 0.6667, 0.535], ["N", 0.8333, 0.1667, 0.535], ["Ga", 0.0, 0.5, 0.4928], ["Ga", 0.1667, 0.8333, 0.4928], ["Ga", 0.0, 0.0, 0.4928], ["Ga", 0.1667, 0.3333, 0.4928], ["Ga", 0.3333, 0.6667, 0.4928], ["Ga", 0.3333, 0.1667, 0.4928], ["Ga", 0.5, 0.5, 0.4928], ["Ga", 0.6667, 0.8333, 0.4928], ["Ga", 0.5, 0.0, 0.4928], ["Ga", 0.6667, 0.3333, 0.4928], ["Ga", 0.8333, 0.6667, 0.4928], ["Ga", 0.8333, 0.1667, 0.4928], ["N", 0.1667, 0.6667, 0.479], ["N", 0.3333, 1.0, 0.479], ["N", 0.1667, 0.1667, 0.479], ["N", 0.3333, 0.5, 0.479], ["N", 0.5, 0.8333, 0.479], ["N", 0.5, 0.3333, 0.479], ["N", 0.6667, 0.6667, 0.479], ["N", 0.8333, 1.0, 0.479], ["N", 0.6667, 0.1667, 0.479], ["N", 0.8333, 0.5, 0.479], ["N", 0.0, 0.8333, 0.479], ["N", 1.0, 0.3333, 0.479], ["Ga", 0.1667, 0.6667, 0.4368], ["Ga", 0.3333, 1.0, 0.4368], ["Ga", 0.1667, 0.1667, 0.4368], ["Ga", 0.3333, 0.5, 0.4368], ["Ga", 0.5, 0.8333, 0.4368], ["Ga", 0.5, 0.3333, 0.4368], ["Ga", 0.6667, 0.6667, 0.4368], ["Ga", 0.8333, 1.0, 0.4368], ["Ga", 0.6667, 0.1667, 0.4368], ["Ga", 0.8333, 0.5, 0.4368], ["Ga", 0.0, 0.8333, 0.4368], ["Ga", 1.0, 0.3333, 0.4368], ["N", 0.0, 0.5, 0.423], ["N", 0.1667, 0.8333, 0.423], ["N", 0.0, 0.0, 0.423], ["N", 0.1667, 0.3333, 0.423], ["N", 0.3333, 0.6667, 0.423], ["N", 0.3333, 0.1667, 0.423], ["N", 0.5, 0.5, 0.423], ["N", 0.6667, 0.8333, 0.423], ["N", 0.5, 0.0, 0.423], ["N", 0.6667, 0.3333, 0.423], ["N", 0.8333, 0.6667, 0.423], ["N", 0.8333, 0.1667, 0.423], ["Ga", 0.0, 0.5, 0.3808], ["Ga", 0.1667, 0.8333, 0.3808], ["Ga", 0.0, 0.0, 0.3808], ["Ga", 0.1667, 0.3333, 0.3808], ["Ga", 0.3333, 0.6667, 0.3808], ["Ga", 0.3333, 0.1667, 0.3808], ["Ga", 0.5, 0.5, 0.3808], ["Ga", 0.6667, 0.8333, 0.3808], ["Ga", 0.5, 0.0, 0.3808], ["Ga", 0.6667, 0.3333, 0.3808], ["Ga", 0.8333, 0.6667, 0.3808], ["Ga", 0.8333, 0.1667, 0.3808], ["N", 0.1667, 0.6667, 0.367], ["N", 0.3333, 1.0, 0.367], ["N", 0.1667, 0.1667, 0.367], ["N", 0.3333, 0.5, 0.367], ["N", 0.5, 0.8333, 0.367], ["N", 0.5, 0.3333, 0.367], ["N", 0.6667, 0.6667, 0.367], ["N", 0.8333, 1.0, 0.367], ["N", 0.6667, 0.1667, 0.367], ["N", 0.8333, 0.5, 0.367], ["N", 0.0, 0.8333, 0.367], ["N", 1.0, 0.3333, 0.367], ["H", 0.3333, 1.0, 0.345], ["H", 0.1667, 0.1667, 0.345], ["H", 0.3333, 0.5, 0.345], ["H", 0.5, 0.8333, 0.345], ["H", 0.6667, 0.6667, 0.345], ["H", 0.6667, 0.1667, 0.345], ["H", 0.8333, 0.5, 0.345], ["H", 0.0, 0.8333, 0.345], ["H", 1.0, 0.3333, 0.345], ["Ga", 0.9987, 0.5015, 0.0006], ["Ga", 0.1633, 0.8312, 0.0002], ["Ga", 0.0003, 0.0, 0.0005], ["Ga", 0.1626, 0.3297, 0.0015], ["Ga", 0.3304, 0.6653, 0.0005], ["Ga", 0.3318, 0.171, 0.9988], ["Ga", 0.5009, 0.5022, 0.9997], ["Ga", 0.6665, 0.8316, 0.0015], ["Ga", 0.5006, 0.0009, 0.9999], ["Ga", 0.6684, 0.3378, 0.9998], ["Ga", 0.8339, 0.6678, 0.0004], ["Ga", 0.8347, 0.1699, 0.002], ["N", 0.1651, 0.6668, 0.0148], ["N", 0.3327, 0.002, 0.0119], ["N", 0.1657, 0.1651, 0.0149], ["N", 0.3316, 0.4983, 0.0133], ["N", 0.4986, 0.8322, 0.0138], ["N", 0.4994, 0.3345, 0.0131], ["N", 0.6681, 0.6675, 0.0147], ["N", 0.834, 0.0012, 0.0141], ["N", 0.6661, 0.1695, 0.0139], ["N", 0.8348, 0.5033, 0.0144], ["N", 0.9992, 0.8341, 0.0143], ["N", 0.9991, 0.3362, 0.0147], ["Ga", 0.1662, 0.6665, 0.0562], ["Ga", 0.3331, 0.0005, 0.0552], ["Ga", 0.1667, 0.1662, 0.0563], ["Ga", 0.3333, 0.4999, 0.0557], ["Ga", 0.4996, 0.8331, 0.0559], ["Ga", 0.4998, 0.3334, 0.0554], ["Ga", 0.6672, 0.6666, 0.0563], ["Ga", 0.8339, 0.0001, 0.0562], ["Ga", 0.6664, 0.1674, 0.0559], ["Ga", 0.8338, 0.5007, 0.0561], ["Ga", 0.9997, 0.8332, 0.056], ["Ga", 0.0001, 0.3342, 0.0564], ["N", 0.0, 0.5, 0.0698], ["N", 0.1667, 0.8333, 0.0698], ["N", 0.0, 0.0, 0.0698], ["N", 0.1667, 0.3333, 0.0698], ["N", 0.3333, 0.6667, 0.0698], ["N", 0.3333, 0.1667, 0.0698], ["N", 0.5, 0.5, 0.0698], ["N", 0.6667, 0.8333, 0.0698], ["N", 0.5, 0.0, 0.0698], ["N", 0.6667, 0.3333, 0.0698], ["N", 0.8333, 0.6667, 0.0698], ["N", 0.8333, 0.1667, 0.0698], ["Ga", 0.0, 0.5, 0.112], ["Ga", 0.1667, 0.8333, 0.112], ["Ga", 0.0, 0.0, 0.112], ["Ga", 0.1667, 0.3333, 0.112], ["Ga", 0.3333, 0.6667, 0.112], ["Ga", 0.3333, 0.1667, 0.112], ["Ga", 0.5, 0.5, 0.112], ["Ga", 0.6667, 0.8333, 0.112], ["Ga", 0.5, 0.0, 0.112], ["Ga", 0.6667, 0.3333, 0.112], ["Ga", 0.8333, 0.6667, 0.112], ["Ga", 0.8333, 0.1667, 0.112], ["N", 0.1667, 0.6667, 0.1258], ["N", 0.3333, 1.0, 0.1258], ["N", 0.1667, 0.1667, 0.1258], ["N", 0.3333, 0.5, 0.1258], ["N", 0.5, 0.8333, 0.1258], ["N", 0.5, 0.3333, 0.1258], ["N", 0.6667, 0.6667, 0.1258], ["N", 0.8333, 1.0, 0.1258], ["N", 0.6667, 0.1667, 0.1258], ["N", 0.8333, 0.5, 0.1258], ["N", 0.0, 0.8333, 0.1258], ["N", 1.0, 0.3333, 0.1258], ["Ga", 0.1667, 0.6667, 0.1679], ["Ga", 0.3333, 1.0, 0.1679], ["Ga", 0.1667, 0.1667, 0.1679], ["Ga", 0.3333, 0.5, 0.1679], ["Ga", 0.5, 0.8333, 0.1679], ["Ga", 0.5, 0.3333, 0.1679], ["Ga", 0.6667, 0.6667, 0.1679], ["Ga", 0.8333, 1.0, 0.1679], ["Ga", 0.6667, 0.1667, 0.1679], ["Ga", 0.8333, 0.5, 0.1679], ["Ga", 0.0, 0.8333, 0.1679], ["Ga", 1.0, 0.3333, 0.1679], ["N", 0.0, 0.5, 0.1817], ["N", 0.1667, 0.8333, 0.1817], ["N", 0.0, 0.0, 0.1817], ["N", 0.1667, 0.3333, 0.1817], ["N", 0.3333, 0.6667, 0.1817], ["N", 0.3333, 0.1667, 0.1817], ["N", 0.5, 0.5, 0.1817], ["N", 0.6667, 0.8333, 0.1817], ["N", 0.5, 0.0, 0.1817], ["N", 0.6667, 0.3333, 0.1817], ["N", 0.8333, 0.6667, 0.1817], ["N", 0.8333, 0.1667, 0.1817], ["Ga", 0.0, 0.5, 0.2239], ["Ga", 0.1667, 0.8333, 0.2239], ["Ga", 0.0, 0.0, 0.2239], ["Ga", 0.1667, 0.3333, 0.2239], ["Ga", 0.3333, 0.6667, 0.2239], ["Ga", 0.3333, 0.1667, 0.2239], ["Ga", 0.5, 0.5, 0.2239], ["Ga", 0.6667, 0.8333, 0.2239], ["Ga", 0.5, 0.0, 0.2239], ["Ga", 0.6667, 0.3333, 0.2239], ["Ga", 0.8333, 0.6667, 0.2239], ["Ga", 0.8333, 0.1667, 0.2239], ["N", 0.1667, 0.6667, 0.2377], ["N", 0.3333, 1.0, 0.2377], ["N", 0.1667, 0.1667, 0.2377], ["N", 0.3333, 0.5, 0.2377], ["N", 0.5, 0.8333, 0.2377], ["N", 0.5, 0.3333, 0.2377], ["N", 0.6667, 0.6667, 0.2377], ["N", 0.8333, 1.0, 0.2377], ["N", 0.6667, 0.1667, 0.2377], ["N", 0.8333, 0.5, 0.2377], ["N", 0.0, 0.8333, 0.2377], ["N", 1.0, 0.3333, 0.2377], ["H", 0.3333, 1.0, 0.2597], ["H", 0.1667, 0.1667, 0.2597], ["H", 0.3333, 0.5, 0.2597], ["H", 0.5, 0.8333, 0.2597], ["H", 0.6667, 0.6667, 0.2597], ["H", 0.6667, 0.1667, 0.2597], ["H", 0.8333, 0.5, 0.2597], ["H", 0.0, 0.8333, 0.2597], ["H", 1.0, 0.3333, 0.2597], ["O", 0.8611, 0.7126, 0.6442], ["Ti", 0.2715, 0.3827, 0.7081], ["O", 0.4429, 0.0623, 0.8875], ["O", 0.119, 0.509, 0.9099], ["O", 0.9024, 0.9986, 0.8617], ["O", 0.9198, 0.4832, 0.7529], ["O", 0.9199, 0.5326, 0.8575], ["O", 0.4206, 0.4367, 0.7317], ["O", 0.5686, 0.6241, 0.7745], ["O", 0.4795, 0.976, 0.6419], ["O", 0.3781, 0.0706, 0.7859], ["O", 0.9846, 0.6592, 0.9156], ["O", 0.711, 0.0141, 0.7547], ["Ti", 0.1625, 0.6637, 0.9412], ["O", 0.8502, 0.8314, 0.9157], ["Ti", 0.1948, 0.4209, 0.8839], ["O", 0.7582, 0.4551, 0.6954], ["O", 0.9419, 0.2628, 0.7723], ["Ti", 0.9789, 0.3662, 0.7347], ["O", 0.4334, 0.782, 0.764], ["O", 0.3105, 0.1979, 0.9597], ["Ti", 0.681, 0.0037, 0.9471], ["O", 0.1437, 0.814, 0.866], ["O", 0.6816, 0.8445, 0.9611], ["Ti", 0.1863, 0.6156, 0.6724], ["Ti", 0.2772, 0.9418, 0.7206], ["Ti", 0.5986, 0.5679, 0.7381], ["O", 0.1244, 0.2674, 0.9113], ["O", 0.2048, 0.9941, 0.6847], ["O", 0.6989, 0.2484, 0.8595], ["O", 0.6372, 0.7559, 0.729], ["Ti", 0.6625, 0.6683, 0.9389], ["Ti", 0.571, 0.5464, 0.8809], ["O", 0.3767, 0.4625, 0.8783], ["Sc", 0.7378, 0.8733, 0.8846], ["O", 0.0465, 0.0108, 0.6445], ["O", 0.5459, 0.5171, 0.641], ["Ti", 0.6206, 0.9174, 0.8232], ["O", 0.2628, 0.7892, 0.911], ["Ti", 0.9869, 0.8426, 0.6674], ["O", 0.5278, 0.5485, 0.9617], ["Ti", 0.9016, 0.5799, 0.7175], ["O", 0.2856, 0.8167, 0.6882], ["Ti", 0.961, 0.1457, 0.8388], ["O", 0.0632, 0.1643, 0.8082], ["O", 0.152, 0.3764, 0.7408], ["Ti", 0.3556, 0.8941, 0.7778], ["Ti", 0.3872, 0.21, 0.7641], ["O", 0.8271, 0.3477, 0.9156], ["Ti", 0.7484, 0.438, 0.7733], ["O", 0.6031, 0.9441, 0.8623], ["Ti", 0.6197, 0.0996, 0.8812], ["O", 0.8354, 0.6816, 0.96], ["O", 0.5571, 0.9944, 0.7989], ["Ti", 0.6056, 0.8146, 0.7637], ["O", 0.1505, 0.9834, 0.9157], ["O", 0.0118, 0.4942, 0.648], ["O", 0.757, 0.5464, 0.8066], ["O", 0.6933, 0.3776, 0.9616], ["Sc", 0.9871, 0.3293, 0.9349], ["O", 0.6263, 0.1508, 0.6861], ["O", 0.781, 0.5959, 0.7455], ["O", 0.0182, 0.5022, 0.7035], ["Ti", 0.3011, 0.945, 0.6584], ["Ti", 0.804, 0.4765, 0.9327], ["O", 0.2092, 0.5944, 0.8598], ["Ti", 0.9879, 0.8266, 0.9344], ["O", 0.8562, 0.2358, 0.7108], ["O", 0.2932, 0.6595, 0.9618], ["O", 0.5792, 0.6962, 0.908], ["O", 0.2047, 0.3005, 0.6411], ["O", 0.3369, 0.1228, 0.641], ["Ti", 0.7527, 0.4206, 0.8388], ["O", 0.6293, 0.5989, 0.6937], ["O", 0.6762, 0.5287, 0.9132], ["Ti", 0.5829, 0.4383, 0.6695], ["O", 0.8644, 0.8781, 0.689], ["Ti", 0.0772, 0.6352, 0.8784], ["O", 0.1157, 0.2836, 0.9634], ["O", 0.3999, 0.325, 0.6812], ["O", 0.0646, 0.3128, 0.8586], ["O", 0.1287, 0.7945, 0.9613], ["Ti", 0.2173, 0.1786, 0.6641], ["Sc", 0.6469, 0.6499, 0.8143], ["O", 0.6112, 0.4454, 0.854], ["O", 0.7561, 0.3236, 0.8044], ["O", 0.6567, 0.853, 0.648], ["O", 0.2986, 0.1127, 0.7328], ["Ti", 0.1436, 0.3138, 0.7822], ["O", 0.715, 0.8493, 0.8008], ["Ti", 0.2892, 0.6379, 0.8226], ["O", 0.7944, 0.1056, 0.8208], ["Ti", 0.6516, 0.0952, 0.7236], ["O", 0.0202, 0.9951, 0.9604], ["O", 0.9948, 0.4945, 0.9598], ["O", 0.5689, 0.3731, 0.7626], ["Ti", 0.6439, 0.023, 0.6625], ["O", 0.6756, 0.3567, 0.6459], ["O", 0.2082, 0.4751, 0.8024], ["O", 0.5317, 0.0025, 0.9608], ["Ti", 0.7556, 0.163, 0.7833], ["O", 0.2972, 0.6642, 0.6424], ["O", 0.2876, 0.2828, 0.7791], ["Ti", 0.1568, 0.1627, 0.9414], ["O", 0.2071, 0.8349, 0.7519], ["O", 0.6735, 0.704, 0.8578], ["Sc", 0.8324, 0.3459, 0.6729], ["O", 0.2662, 0.7759, 0.8083], ["O", 0.1457, 0.8194, 0.6406], ["Ti", 0.2588, 0.9317, 0.8939], ["O", 0.8023, 0.1669, 0.6453], ["O", 0.1417, 0.2103, 0.6963], ["O", 0.8314, 0.162, 0.9617], ["O", 0.0048, 0.7424, 0.6989], ["O", 0.264, 0.524, 0.6899], ["O", 0.4768, 0.7128, 0.8251], ["O", 0.6503, 0.945, 0.6975], ["Ti", 0.6846, 0.7922, 0.6871], ["O", 0.6921, 0.2319, 0.7535], ["O", 0.46, 0.9998, 0.7319], ["O", 0.7134, 0.0388, 0.9091]]}, "definitions": "The barrier for holes is the channel's valence edge less the insulator's, and that for electrons is the insulator's conduction edge less the channel's. By our own rule, the glass's valence edge passes over one filled level for every 20 anions, which in oxides usually puts it 0.2 to 0.7 eV under the highest, and with nitrogen can put it further. Its conduction edge passes over up to as many empty levels that are spread over fewer than ten atoms.", "run_times": ["r²SCAN and HSE06 on the channel's crystal (4 atoms): 11 s on 16 vCPUs (Intel Xeon).", "melt, quench and vibrations of the glass with PET-MAD, 6 runs (106 atoms): 1,578 to 1,669 s each on 4 vCPUs (AMD EPYC).", "r²SCAN relaxation of the glass in the DFT code, 6 runs (106 atoms): 140 to 824 s each on 16 vCPUs (AMD EPYC, Intel Xeon).", "levels of the glass in the DFT code, once with HSE06 and twice with dielectric-dependent PBE0, 6 runs (106 atoms): 296 to 1,146 s each on 16 vCPUs (AMD EPYC, Intel Xeon).", "melt and quench of the insulator on the channel with PET-MAD, 10 runs (289 atoms): 731 to 1,846 s each on 16 vCPUs (AMD EPYC, Intel Xeon).", "r²SCAN relaxation of the stack in the DFT code, 10 runs (379 atoms): 341 to 1,014 s each on 16 vCPUs (AMD EPYC, Intel Xeon)."]}